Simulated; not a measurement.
{"fragment": "PH", "formula": "PH", "face": "Cu(111)", "about": "Part of a network of reactions for the thermal atomic layer deposition of Cu on itself. The slab was cut from the crystal at rev-vdW-DF2's lattice (a = 3.608 Å), and is 6.2 Å thick, with its lowest 50% of atoms held. In rev-vdW-DF2's tests of this slab with Cl, CO and an adatom, a finer k-mesh than the energies' moved an energy of adsorption by up to 0.02 eV (1.4%), a wider cell (where the site was the same) by 0.03 eV (2.2%), and more held layers by 0.04 eV (3.0%), where the percentages are of those energies' mean size.", "method": "Plane-wave PAW DFT. rev-vdW-DF2 made the structures and vibrations, from starts that learned potentials proposed, and r²SCAN+rVV10, optB88-vdW and RPBE are single points on those structures. optB88-vdW is close kin to rev-vdW-DF2, so their agreement shows little, and RPBE has no dispersion, so it binds large fragments too weakly. A star marks what is adsorbed. Each fragment is alone in its cell on a clean face, where a film that grows is crowded and rough. Energies are electronic, with no zero-point energy unless they say so. The slab is Cu64, with its lowest 32 atoms held, in a cell of 0.90 nm² by 22.5 Å, with a dipole correction. Its k-mesh is 2×2 shifted for structures and 4×4 shifted for energies, which are extrapolated from a Gaussian smearing of 0.2 eV. Each energy had a search for lower electronic states. rev-vdW-DF2's also tested for a magnet, and the other methods have spin only where it found one. Free molecules and solids were relaxed in rev-vdW-DF2 too, in cells and meshes of their own, and each method has one cutoff for them and the slab. Atoms count as bonded within 1.22 times the sum of their covalent radii plus 0.1 Å, and hollows of different stacking aren't told apart. Wavenumbers are with the slab held still, so by the reduced mass the stretch of a bond to one of its atoms is too low, by up to about half where that atom is much the lighter.", "search": "The learned potential PET-MAD relaxed 32 starts, which were made by docking it at random sites. It then tried 16 changes to the lowest. Another learned potential relaxed 48 more starts. DFT relaxed 5 of the proposed structures.", "known_errors": ["Against 9 binding energies of H, O and small molecules on Ru, Rh and Ir, derived from measurements, the mean absolute error was 0.33 eV (29% of the mean size) in rev-vdW-DF2, 0.49 (43%) in r²SCAN+rVV10, 0.33 (29%) in optB88-vdW and 0.29 (25%) in RPBE. In rev-vdW-DF2, all of them were too strong. RPBE's error is mostly that of NH₃ and two alkanes, which it binds too weakly or not at all. In rev-vdW-DF2, 7 differences between them of over 0.2 eV (0.61 on average) were 25% off, and 100% had the right sign. So rev-vdW-DF2 missed our pass mark (0.2 eV and 25%, with differences under 50% off and 85% right in sign). Trends between faces are barely tested. No measured case had a halogen, a precursor or a large ligand, or was on Mo or a compound.", "A random 75 early fragments were searched again, about three times as hard and from another seed. In rev-vdW-DF2 that found a state over 0.1 eV lower (3% of a mean formation energy) in 6 of them, by at most 0.8 eV. The larger ones among them had had about 50 to 65 starts on PET-MAD, where later ones have 112."], "formation_energy_eV": {"reaction": "PH3(g) → PH* + H2(g)", "rev-vdW-DF2": -0.6, "r²SCAN+rVV10": -0.88, "optB88-vdW": -0.53, "RPBE": -0.09, "range": "0.79 eV, 150% of their mean size (0.35 eV without RPBE)", "signs": "agree"}, "in_rev-vdW-DF2": {"bonded": "P to 3 Cu", "bonds_to_the_slab_Å": {"P1–Cu(s)": [2.2, 2.2, 2.2]}, "own_bonds_Å": {"P1–H2": 1.43}, "bader_charge_e": -0.25, "bader_charges_e": {"P1": 0.14, "H2": -0.4}, "work_function_eV": {"clean": 5.02, "with_it": 4.81}, "d_band_centre_of_the_bonded_atoms_when_clean_eV": -2.44, "largest_move_of_a_slab_atom_Å": 0.15, "wavenumbers_cm-1": "200 206 315 322 344 2279", "poses_and_their_eV_above_it_on_the_structures_mesh": [["P to 3 Cu", 0.0], ["P to 3 Cu", 0.05], ["P to 3 Cu; H to 1 Cu", 0.07]], "structure_Å": "P1 0.00 0.00 1.55; H2 0.02 -0.01 2.98; Cu(s) 1.38 0.83 0.04; Cu(s) -1.41 0.81 0.06; Cu(s) -0.03 -1.60 0.04"}, "run_times": ["a search for a fragment's poses with the learned potential PET-MAD (66 atoms): 88 s on 16 vCPUs (Intel Xeon).", "relaxations with a learned potential, and not DFT (66 atoms): 7 s on one shared H100.", "rev-vdW-DF2 relaxation of a slab, 6 runs (64 to 66 atoms): 32 to 212 s each on 16 vCPUs (AMD EPYC, Intel Xeon).", "rev-vdW-DF2 single point on a slab, with a search for lower electronic states, 3 runs (64 to 66 atoms): 61 to 749 s each on 16 vCPUs (AMD EPYC, Intel Xeon).", "r²SCAN+rVV10 single point on a slab, with a search for lower electronic states, 2 runs (64 to 66 atoms): 156 to 361 s each on 16 vCPUs (AMD EPYC, Intel Xeon).", "optB88-vdW single point on a slab, with a search for lower electronic states, 2 runs (64 to 66 atoms): 51 to 83 s each on 16 vCPUs (AMD EPYC).", "RPBE single point on a slab, with a search for lower electronic states, 2 runs (64 to 66 atoms): 42 to 171 s each on 16 vCPUs (AMD EPYC, Intel Xeon).", "rev-vdW-DF2 force constants of an adsorbate by finite differences in the DFT code (66 atoms): 254 s on 16 vCPUs (AMD EPYC)."]}